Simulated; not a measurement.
{"formula": "Sr3In5", "space_group": "Cmcm", "property": "vacancy", "of": {"defect": "Sr vacancy", "site": ["Sr", "4c", 0, 0.1347, 0.25], "charge": 0}, "method": {"name": "r²SCAN supercell, relaxed in a fixed cell", "program": "dft", "known_error": "In 25 pure metals the vacancy's energy was 0.3 eV from the measured one on average and up to 1.1 eV off; no alloy or metallic compound was checked, and of magnetic compounds only two oxides, whose O vacancies were 0.3 and 0.9 eV too high."}, "notes": ["It is in a supercell of 48 atoms that repeats every 9.6 Å.", "Its cell was run without spin, so no moment was looked for.", "In the compound the chemical potential of Sr is at most its element's, and wherever it is lower, the vacancy costs less by as much.", "An element's sites are numbered in the order in which the structure lists them."], "values": {"formation_energy_with_its_atom_put_in_its_element_eV": 2.4, "the_same_with_no_atom_moved_eV": 2.47, "element_as": "fcc Sr (space group Fm-3m, ferromagnetic in r²SCAN, unlike the real metal; the moments lower that metal by about 8 meV per Sr atom)", "change_of_net_moment_muB": null}, "structure": {"cell": {"a": 4.981, "b": 12.007, "c": 16.772}, "sites": [["Sr", "4c", 0, 0.1347, 0.25], ["Sr", "8f", 0, 0.412, 0.1091], ["In", "4c", 0, 0.8443, 0.25], ["In", "8f", 0, 0.1162, 0.0333], ["In", "8f", 0, 0.2914, 0.6013]], "relaxed_in": "r²SCAN", "starting_structure": "a calculated one from the Materials Cloud three-dimensional crystals database, as copied in the data set Massive Atomic Diversity"}, "ground_state": {"method": "r²SCAN", "program": "dft", "energy_above_hull_meV_per_atom": 3, "magnetic_order": "none"}, "notes_on_the_results": {"notes": ["Of the sites that DFT relaxed, the cheapest is Sr1.", "Relaxing moves the nearest atoms: 9 In by under 0.01 Å on average; 2 Sr by 0.10 Å inwards.", "A learned potential (PET-OMat) gave DFT its first guesses, and found no other low minimum by pushing the atoms around this vacancy. Also relaxed: Sr2, 0.04 eV higher (its largest move is Sr's 0.09 Å)."]}, "run_times": {"this_property": ["The learned potential PET-OMat, relaxations of a supercell with a vacancy (47 atoms, 2 defect positions): 47 s on 16 vCPUs (AMD EPYC).", "r²SCAN relaxation in a fixed cell, 3 runs (16 k-points, 4 steps): from 35 s (48 atoms) to 47 s (47 atoms) on 16 vCPUs (AMD EPYC), summing to 2.0 min.", "r²SCAN single point, 5 runs: from 19 s (16 atoms, 288 k-points) to 2.2 min (47 atoms, 96 k-points) on 16 vCPUs (AMD EPYC), summing to 5.0 min.", "r²SCAN single point (16 atoms, 48 k-points): 17 s on 4 vCPUs (AMD EPYC).", "Together these used 2.1 vCPU-hours.", "Its runs, timed or not, include those on the perfect crystal, but not any shared ones behind its element's energy."]}}